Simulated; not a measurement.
{"material": "amorphous Zr₈₃Hf₁₀Al₇ oxide", "family": "amorphous high-κ oxides", "design": {"base": "Zr", "second": "Hf", "second_percent": 10, "third": "Al", "third_percent": 7, "fourth": null, "fourth_percent": 0, "nitrogen": 0}, "nominal_atomic_percent": {"Al": 2.36, "Hf": 3.37, "O": 66.27, "Zr": 27.99}, "method": "One cell of this glass, which learned potentials quenched from the melt and DFT then relaxed. One cell's values scatter about the glass's. Springs kept the hot anions from pairing. So fast a quench leaves more disorder than a real glass has, and the composition may really crystallise or unmix. VASP then calculated the cells in r²SCAN+rVV10 at one k-point, without spin. A cell counts as relaxed if no force is over 0.15 eV/Å. A learned potential proposes how the ions follow a strain or a field, and directions in which it slides are pinned. That can leave one cell's modulus a fifth too high. The moduli are Voigt's averages, an upper bound. Neighbours are counted within 1.32 times the cation's usual distance to its three nearest anions, and their means are over the cations. The mean bond length averages each kind of bond's median. The formation energy is from the elements' crystals and molecules, whose runs had their own cutoff and k-meshes, with no correction. The electrons' responses are plain r²SCAN's. The spectrum is of independent electrons on a finer mesh, with the empty bands raised by HSE06's shift. Tauc's line is fitted where α is 30,000 to 200,000 per cm, and no gap is given where it ends well below the cells' lowest transitions. The index is at 633 nm, from ε∞ in a finite field, with that spectrum's dispersion.", "check_against_measurements": {"summary": "Against measurements on dense films and bulk glasses of oxides and oxynitrides, this method's mean error, and its root-mean-square error in a change, were: density 1% low and 5% (45 cases); Young's modulus 18% low and 21% (29 cases); index 1% high and 3% (34 cases); dielectric constant κ 3% low and 37% (76 cases); Tauc gap 13% low and 23% (31 cases, and 1 with no value). Over amorphous materials of all sorts, they were 1% high and 2% for 50 bond lengths, and 1% high and 13% for 53 coordination numbers. No formation energy or thermal conductivity was compared.", "properties": {"density": {"bar": "met", "least_change_taken_as_resolved": "12%"}, "Young's modulus": {"bar": "missed, with an error in a change of 21% (23% among films), against a bar of 11% and 64% for predicting no change", "least_change_taken_as_resolved": "26%"}, "refractive index": {"bar": "missed, with an error in a change of 4.1% among films, against a bar of 3.5% and 19% for predicting no change", "least_change_taken_as_resolved": "7%"}, "dielectric constant κ": {"bar": "missed, with an error in a change of 37% (45% among films), against a bar of 15% and 90% for predicting no change", "least_change_taken_as_resolved": "57%"}, "Tauc gap": {"bar": "missed, with an error in a change of 23%, against a bar of 9% and 39% for predicting no change", "least_change_taken_as_resolved": "26%"}, "mean bond length": {"bar": "missed, with an error in a change of 2.7% among films, against a bar of 2% and 22% for predicting no change", "least_change_taken_as_resolved": "4%"}, "mean coordination number": {"bar": "missed, with an error in a change of 13% (15% among films), against a bar of 10% and 69% for predicting no change", "least_change_taken_as_resolved": "17%"}}}, "known_limit": "In the comparison with measurements, five of nine films with much La or Zr had a calculated κ of 1.6 to 1.8 times the measured one, though two of LaLuO₃ had a third too little. So a rise in κ that comes from adding either may not be real.", "atoms_in_the_cell": {"Al": 2, "Hf": 3, "O": 65, "Zr": 28}, "density_g_per_cm3": 6.015, "youngs_modulus_gpa": 158.759, "mean_coordination": 6.636, "mean_bond_length_angstrom": 2.12, "formation_energy_ev_per_atom": -3.665, "static_dielectric_constant": 23.822, "refractive_index": 2.206, "tauc_gap_ev": 4.998, "bulk_modulus_gpa": 166.393, "shear_modulus_gpa": 59.195, "electronic_dielectric_constant": 4.701, "hse06_gap_between_levels_at_gamma_ev": 4.975, "failures": [], "structure_from_the_learned_potential": {"cubic_cell_side_angstrom": 10.514, "positions_angstrom": {"Al": [[0.451, 10.41, 2.804], [6.832, 5.652, 3.845]], "Hf": [[3.915, 6.044, 4.759], [8.014, 7.954, 0.582], [4.877, 3.613, 6.854]], "O": [[8.527, 2.429, 0.596], [4.887, 0.843, 3.547], [6.687, 0.954, 9.338], [9.954, 1.336, 3.011], [7.534, 9.48, 4.13], [5.235, 0.474, 0.681], [10.074, 9.497, 4.095], [4.944, 5.344, 8.003], [0.565, 1.71, 0.357], [9.136, 10.111, 6.706], [5.082, 8.887, 3.291], [9.35, 1.076, 8.734], [6.496, 3.692, 10.316], [4.424, 2.489, 8.35], [6.823, 0.893, 5.537], [7.639, 7.941, 6.296], [7.293, 8.011, 9.008], [2.203, 7.391, 8.865], [0.158, 6.979, 3.756], [1.896, 6.916, 1.155], [7.285, 6.04, 0.275], [0.179, 4.647, 6.2], [2.29, 2.236, 3.402], [2.418, 7.226, 6.259], [1.544, 9.866, 6.275], [4.942, 3.301, 2.291], [5.266, 7.279, 5.768], [5.17, 6.11, 3.052], [3.148, 1.981, 0.438], [8.111, 2.995, 4.553], [4.425, 2.31, 5.425], [8.172, 5.679, 5.068], [7.808, 5.441, 7.898], [5.684, 4.618, 5.023], [2.561, 4.888, 3.411], [1.626, 1.793, 8.566], [2.925, 9.21, 0.638], [6.94, 3.042, 7.149], [10.27, 6.929, 8.789], [1.611, 1.9, 5.802], [0.505, 9.919, 1.093], [9.809, 3.881, 8.683], [8.16, 9.871, 1.415], [2.034, 4.837, 8.656], [9.321, 9.082, 9.8], [1.487, 4.306, 0.879], [9.876, 7.239, 1.072], [4.674, 7.872, 8.511], [2.889, 7.481, 3.729], [1.175, 9.707, 8.812], [4.016, 9.816, 5.942], [7.347, 1.428, 2.905], [6.023, 8.638, 0.786], [2.006, 10.008, 3.545], [6.32, 9.856, 7.464], [0.004, 4.102, 3.416], [9.412, 1.986, 6.294], [10.3, 7.591, 6.258], [9.478, 4.67, 1.071], [4.093, 4.302, 0.12], [3.769, 10.366, 8.901], [4.519, 6.664, 0.562], [7.718, 7.052, 2.945], [3.067, 4.606, 5.968], [7.159, 4.335, 2.667]], "Zr": [[1.505, 3.689, 4.82], [0.794, 8.107, 10.384], [5.695, 5.077, 1.236], [9.073, 8.381, 7.805], [8.646, 0.74, 4.58], [1.349, 8.347, 4.781], [0.994, 6.128, 7.379], [3.839, 7.97, 1.953], [6.234, 10.228, 2.265], [3.624, 5.988, 9.411], [2.945, 3.391, 1.931], [5.983, 2.585, 3.99], [2.923, 8.996, 7.659], [0.461, 5.748, 2.09], [5.95, 9.324, 5.472], [6.314, 6.839, 7.566], [8.8, 7.718, 4.464], [7.579, 1.072, 7.527], [0.415, 0.868, 7.232], [3.146, 0.788, 4.759], [8.898, 3.165, 2.486], [8.618, 4.107, 6.315], [2.138, 0.398, 10.293], [0.941, 3.35, 9.647], [9.313, 0.622, 0.182], [5.088, 2.267, 10.156], [8.285, 4.45, 9.923], [5.604, 9.629, 9.488]]}}, "structure_relaxed_by_dft": {"cubic_cell_side_angstrom": 10.492, "positions_angstrom": {"Al": [[0.483, 10.407, 2.781], [6.832, 5.655, 3.835]], "Hf": [[3.886, 6.051, 4.737], [8.002, 7.911, 0.632], [4.83, 3.647, 6.888]], "O": [[8.459, 2.363, 0.603], [4.897, 0.833, 3.597], [6.645, 0.971, 9.322], [9.964, 1.345, 3.021], [7.566, 9.468, 4.137], [5.273, 0.455, 0.716], [10.086, 9.486, 4.063], [4.823, 5.377, 8.052], [0.541, 1.683, 0.412], [9.127, 10.085, 6.666], [5.133, 8.865, 3.346], [9.312, 1.045, 8.724], [6.456, 3.685, 10.267], [4.354, 2.517, 8.362], [6.819, 0.904, 5.529], [7.593, 7.924, 6.294], [7.235, 8.007, 9.041], [2.168, 7.385, 8.732], [0.189, 6.973, 3.689], [1.947, 6.742, 0.876], [7.304, 6.013, 0.289], [0.158, 4.669, 6.129], [2.272, 2.225, 3.447], [2.435, 7.216, 6.159], [1.574, 9.891, 6.224], [5.0, 3.267, 2.315], [5.228, 7.264, 5.766], [5.184, 6.114, 3.043], [3.187, 1.881, 0.55], [8.115, 3.012, 4.555], [4.407, 2.316, 5.473], [8.16, 5.697, 5.054], [7.719, 5.471, 7.873], [5.661, 4.613, 5.014], [2.559, 4.881, 3.407], [1.552, 1.843, 8.62], [2.946, 9.158, 0.626], [6.896, 3.052, 7.158], [10.211, 6.893, 8.721], [1.608, 1.939, 5.845], [0.517, 9.861, 1.087], [9.668, 3.822, 8.512], [8.16, 9.828, 1.437], [1.892, 4.825, 8.708], [9.299, 9.033, 9.784], [1.539, 4.206, 0.918], [9.881, 7.188, 1.047], [4.628, 7.926, 8.519], [2.891, 7.462, 3.618], [1.167, 9.702, 8.765], [4.039, 9.799, 5.952], [7.366, 1.444, 2.926], [6.002, 8.599, 0.869], [2.038, 10.008, 3.52], [6.32, 9.839, 7.47], [10.482, 4.116, 3.339], [9.38, 1.985, 6.3], [10.29, 7.596, 6.22], [9.607, 4.558, 0.824], [4.065, 4.257, 0.178], [3.762, 10.392, 8.898], [4.586, 6.633, 0.538], [7.725, 7.066, 2.907], [3.026, 4.621, 5.974], [7.218, 4.381, 2.629]], "Zr": [[1.477, 3.697, 4.8], [0.781, 8.075, 10.283], [5.708, 5.044, 1.233], [9.019, 8.36, 7.78], [8.674, 0.744, 4.599], [1.373, 8.341, 4.714], [1.011, 6.127, 7.304], [3.965, 7.977, 1.931], [6.261, 10.232, 2.31], [3.474, 5.954, 9.521], [2.994, 3.344, 1.973], [5.986, 2.567, 4.058], [2.945, 9.016, 7.631], [0.51, 5.712, 2.006], [5.964, 9.302, 5.46], [6.214, 6.86, 7.591], [8.812, 7.698, 4.451], [7.559, 1.08, 7.52], [0.426, 0.882, 7.245], [3.12, 0.799, 4.809], [8.876, 3.139, 2.448], [8.599, 4.105, 6.322], [2.115, 0.401, 10.289], [0.757, 3.378, 9.702], [9.277, 0.585, 0.19], [5.064, 2.235, 10.147], [8.206, 4.46, 9.789], [5.594, 9.602, 9.502]]}}, "run_times": ["melt and quench on the learned potential PET-MAD-S 1.6 (with VASP's single points, to correct its pressure), 6 runs (98 to 101 atoms): 5,197 to 9,145 s each on 4 vCPUs (AMD EPYC).", "r²SCAN+rVV10 relaxation in VASP, 6 runs (98 to 101 atoms): 273 to 505 s each on 16 vCPUs (AMD EPYC, Intel Xeon).", "r²SCAN response to a field in VASP, 4 runs (98 to 101 atoms): 923 to 2,390 s each on 16 vCPUs (AMD EPYC, Intel Xeon).", "r²SCAN+rVV10 force constants in VASP, 4 runs (98 to 101 atoms): 450 to 669 s each on 16 vCPUs (AMD EPYC).", "r²SCAN+rVV10 elastic constants in VASP, 6 runs (98 to 101 atoms): 580 to 1,474 s each on 16 vCPUs (AMD EPYC, Intel Xeon).", "HSE06 levels in VASP, 4 runs (98 to 101 atoms): 183 to 241 s each on 16 vCPUs (AMD EPYC, Intel Xeon).", "r²SCAN optical spectrum in VASP, 4 runs (98 to 101 atoms): 668 to 1,100 s each on 16 vCPUs (AMD EPYC)."]}